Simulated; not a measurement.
{"formula": "CaMgZn2Al", "space_group": "I-4m2", "property": "electric field gradients and quadrupole couplings", "method": {"name": "r²SCAN", "program": "dft", "known_error": "In our tests on 74 crystals, 83 quadrupole couplings of various elements lay typically 10% from the measured ones, and within 25% four times in five, though small ones can be far off."}, "notes": ["The gradients are for atoms at rest. Vzz is the tensor's principal value of largest size. A coupling is the size of eQVzz/h, for the isotope's tabulated quadrupole moment Q (Stone, IAEA, INDC(NDS)-0833, 2021)."], "caution": "Some of these results are doubtful; see the notes after them.", "structure": {"cell": {"a": 4.254, "c": 11.371}, "sites": [["Ca", "2a", 0, 0, 0], ["Mg", "2c", 0, 0.5, 0.25], ["Zn", "4e", 0, 0, 0.3919], ["Al", "2d", 0, 0.5, 0.75]], "relaxed_in": "r²SCAN", "starting_structure": "a calculated one from the Alexandria database"}, "values": {"sites": {"Ca": {"Vzz_1e21_V_per_m2": 1.15, "asymmetry": 0.0, "isotope": "43Ca", "quadrupole_coupling_size_MHz": 1.13, "highest_NQR_line_MHz": 0.243}, "Mg": {"Vzz_1e21_V_per_m2": -0.14, "asymmetry": 0.0, "isotope": "25Mg", "quadrupole_coupling_size_MHz": 0.696, "highest_NQR_line_MHz": 0.209}, "Zn": {"Vzz_1e21_V_per_m2": 2.24, "asymmetry": 0.58, "isotope": "67Zn", "quadrupole_coupling_size_MHz": 6.6, "highest_NQR_line_MHz": 1.87}, "Al": {"Vzz_1e21_V_per_m2": -0.07, "asymmetry": 0.0, "Vzz_axis": "along c", "isotope": "27Al", "quadrupole_coupling_size_MHz": 0.242, "highest_NQR_line_MHz": 0.073}}}, "ground_state": {"method": "r²SCAN", "program": "dft", "energy_above_hull_meV_per_atom": 23, "magnetic_order": "none"}, "notes_on_the_results": {"notes": ["At Al, a coarser mesh of k-points changes the gradient by 14%.", "By Löwdin's projections, Al's p orbital along the axis of Vzz holds 1.09 electrons, and the two across it 1.11 each on average. These counts move charge from anions to cations, so they compare only between sites with like neighbours, and to about 0.03 electron. In our tests an imbalance of under 0.2 electron followed the gradient poorly.", "At Ca, Mg and Zn, a coarser mesh of k-points may change the gradient by up to a quarter, or by 0.04 × 10²¹ V/m² where it is small."]}, "run_times": {"this_property": ["r²SCAN single point with electric field gradients, 2 runs (5 atoms): 25 s (1,944 k-points) and 42 s (4,000 k-points) on 4 vCPUs (AMD EPYC).", "r²SCAN single point (5 atoms, 864 k-points): 16 s on 4 vCPUs (AMD EPYC).", "Together these used 5.5 vCPU-minutes."]}}